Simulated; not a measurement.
{"material": "amorphous SiO₂/largely crystalline HfO₂ with an oxide layer of 50% In and 50% La, at 10.9×10¹⁴ cations/cm²", "family": "thinner and thicker dipole layers between amorphous silica and largely crystalline hafnia", "design": {"dopant": "In", "codopant": "La", "share": 50, "cations": 12}, "added_cations_1e14_per_cm2": {"In": 5.44, "La": 5.44}, "method": "Learned potentials made this structure. NEP89 quenched the two films, and PET-MAD relaxed them, and then, with every mass set to 25 u, melted the middle of the stack at 5000 K, held it at 3200 K for 4.5 ps, cooled it to 1400 K in 9 ps and then to 100 K, and relaxed it. r²SCAN at 500 eV (PAW, Γ point, dipole correction) then relaxed it for up to 12 steps, towards 0.12 eV/Å. Atoms tagged 0 stayed where the potentials put them, and those tagged 2 moved as one body. The undoped stacks' and crystalline oxides' values were calculated beforehand in the DFT code, with the same PAW files. A threshold shift is the vacuum step of a blank, which is the same stack with a layer of HfO₂, less this stack's. The blank's layer has as many cations as this one. What HSE06 adds to the blank is taken from a blank with eight. No cell was tested for whether bonds still join the silica to the hafnia.", "check_against_measurements": "At this dose the method failed its check. With La, Al and Y, mean shifts from the blank were 0.37 V off, where predicting no shift gives 0.29, though the three came out in the measured order. From the stack with no layer, which wasn't the check's zero, they were 0.20 V off. The measured values were interpolated or scaled from other doses, and the other elements and quantities are unchecked at this one. No measured shift was compared for In. Measured with La alone, in other stacks: −55 mV for each 10¹⁴/cm² (Suarez-Segovia et al., IEEE Electron Device Letters), and −0.35 V from a cap of unknown dose (Sato et al., VLSI Symposium 2008).", "limits": "There is no silicon channel, gate metal or fixed charge, and the layer was put at the interface by hand. The potentials have no explicit long-range electrostatics. PET-MAD's energies favour large dipoles more than r²SCAN's do, so it probably exaggerates differences between layers. The slab's free faces can set its gap. The melt's height is fixed by an assumed volume for each oxide, which the added thickness mostly repeats.", "note": "This is one small glass. Its step scatters from glass to glass by 0.6 to 1.2 V, depending on the layer, so only the mean of many is a prediction. A state's shares are as the DFT code divides it among the atoms, and another division would give other shares.", "zero_of_the_shifts": "The blank only adds HfO₂ to HfO₂, which should shift nothing, yet its vacuum step lies 0.41 ± 0.05 V from that of the stack with no layer, for an unknown cause. So the zero of these shifts is unsure by about that much, and those from the blank were mostly more negative than the measured ones.", "threshold_shift_of_all_cells_V": {"mean": -0.712, "standard_error": 0.066, "cells": 126, "mean_from_the_stack_with_no_layer": -0.309}, "r2SCAN": {"vacuum_step_hafnia_less_silica_eV": -0.581, "slab_gap_eV": 2.729, "highest_filled_state_shares": {"O": 0.93, "Si": 0.0, "Hf": 0.04, "In": 0.0, "La": 0.02}, "lowest_empty_state_shares": {"O": 0.53, "Si": 0.03, "Hf": 0.04, "In": 0.36, "La": 0.04}, "threshold_shift_V": -1.293, "largest_force_left_eV_per_angstrom": 0.078, "dopants": {"In": {"effective_coordination_number": 4.73, "oxygen_bond_angstrom": 2.131, "share_of_its_oxygens_on_Si": 0.2, "share_of_its_oxygens_on_Hf": 0.76}, "La": {"effective_coordination_number": 5.42, "oxygen_bond_angstrom": 2.412, "share_of_its_oxygens_on_Si": 0.38, "share_of_its_oxygens_on_Hf": 0.66}}, "Si_O_Si_bridges": 40, "oxygens_on_one_Si": 16, "O_O_bonds": 0}, "structure_from_the_learned_potentials": {"cell_angstrom": [10.5, 10.5, 30.0], "elements": "O O O O Si O O Si O Si O Si O O O O O Si Si O O Si Si Si O Si O O O Si O O O Si Si O O O Si O Si O O Si O Si O O Si O O O O O Si O O O O O O Si O Si Si O O O Si O O Si O O Hf O O O O O Hf O Hf Hf O O O Hf Hf O Hf Hf O O Hf Hf O O O O O O O O O Hf O O Hf Hf O O O O O O O Hf O O O Hf Hf Hf O Hf Hf O O O Hf O O O Hf O O O Hf O Hf O Hf O O In O O In La O La O O O In O O La O O O O O In La O La In O In O O La", "tags": "111010101100111010101010011111110101000001110000000000011001110011110001112212122212112122222111111122121221212212112121112111222212211221112122111111111111111111111111111111", "positions_angstrom": [[5.654, 8.513, 19.25], [8.12, 8.262, 9.576], [3.258, 5.407, 11.387], [5.884, 2.443, 5.288], [0.882, 1.739, 11.37], [0.564, 1.267, 5.203], [1.379, 0.293, 11.813], [8.22, 1.629, 8.088], [8.729, 5.872, 8.932], [4.159, 5.166, 10.106], [4.979, 0.571, 7.054], [3.121, 4.092, 7.471], [7.277, 1.571, 12.245], [0.253, 9.026, 9.509], [6.862, 9.123, 15.464], [8.508, 2.124, 5.049], [9.46, 6.62, 15.628], [9.2, 8.319, 5.665], [1.366, 8.025, 8.794], [8.0, 7.351, 5.059], [5.638, 1.102, 9.536], [5.835, 0.018, 8.307], [5.779, 1.474, 12.989], [1.862, 1.843, 8.565], [3.276, 1.653, 5.419], [4.335, 7.8, 8.856], [8.356, 2.104, 9.659], [3.166, 4.898, 8.841], [7.718, 6.654, 13.382], [1.096, 0.35, 15.359], [8.772, 10.34, 10.819], [1.018, 6.527, 9.156], [7.012, 6.582, 7.336], [9.38, 8.89, 10.406], [3.934, 6.487, 5.958], [2.895, 8.385, 9.371], [9.583, 1.3, 7.285], [5.411, 6.386, 5.264], [4.66, 1.943, 6.238], [0.157, 7.94, 5.016], [6.974, 6.236, 5.735], [4.67, 10.04, 16.209], [3.192, 1.888, 9.519], [6.332, 3.279, 15.589], [1.915, 0.639, 7.474], [9.534, 1.0, 5.681], [1.792, 3.168, 7.603], [2.84, 7.321, 5.099], [8.152, 7.243, 8.297], [7.395, 0.229, 7.9], [2.162, 9.77, 5.213], [4.149, 7.168, 7.4], [7.429, 4.682, 5.417], [3.195, 5.057, 6.183], [1.643, 8.293, 5.596], [4.683, 1.79, 11.84], [4.928, 6.581, 9.779], [9.048, 9.944, 5.414], [7.467, 2.858, 7.33], [5.477, 10.482, 13.577], [5.023, 3.758, 10.182], [8.466, 1.363, 11.132], [4.41, 3.12, 7.327], [1.981, 0.748, 5.828], [4.624, 2.163, 10.251], [0.685, 1.862, 9.688], [5.409, 9.032, 8.745], [1.694, 3.04, 11.813], [7.337, 3.072, 5.722], [9.196, 7.953, 7.268], [1.437, 8.235, 7.193], [5.386, 9.432, 14.813], [4.068, 6.691, 17.598], [0.611, 8.57, 21.316], [2.274, 0.512, 24.556], [0.522, 6.911, 24.98], [0.178, 3.413, 16.648], [2.278, 9.759, 22.972], [4.493, 5.493, 19.831], [5.775, 9.766, 22.968], [9.273, 0.513, 24.554], [5.774, 7.239, 23.169], [4.009, 4.578, 17.831], [5.774, 0.516, 24.553], [1.354, 7.002, 13.386], [3.438, 2.776, 16.745], [5.774, 1.989, 23.163], [1.788, 4.923, 12.615], [7.525, 8.353, 23.452], [7.525, 4.47, 24.925], [5.774, 5.765, 24.557], [0.526, 3.098, 23.454], [4.026, 4.47, 24.929], [0.534, 3.612, 21.116], [0.645, 7.538, 19.563], [7.114, 1.836, 18.693], [0.805, 7.482, 17.483], [4.028, 3.422, 21.387], [9.786, 2.005, 11.89], [7.432, 7.687, 17.522], [0.524, 4.468, 24.925], [9.275, 7.234, 23.159], [7.331, 0.637, 20.414], [7.527, 6.913, 24.979], [7.465, 8.61, 21.31], [7.525, 3.103, 23.451], [2.274, 7.231, 23.166], [8.845, 2.944, 19.146], [4.023, 8.351, 23.456], [9.104, 4.293, 20.619], [7.525, 9.721, 24.927], [0.523, 9.718, 24.923], [9.398, 8.603, 19.236], [2.274, 1.982, 23.164], [7.653, 4.061, 15.033], [4.148, 8.375, 21.324], [4.022, 6.911, 24.984], [5.809, 4.254, 20.801], [9.276, 1.984, 23.164], [4.037, 0.466, 21.237], [2.148, 6.37, 20.307], [3.868, 7.428, 19.555], [4.024, 3.102, 23.454], [2.39, 4.464, 20.821], [2.35, 8.78, 19.29], [2.206, 10.202, 20.818], [2.274, 5.762, 24.557], [5.774, 4.517, 22.97], [4.024, 1.662, 24.98], [4.026, 9.72, 24.929], [6.324, 9.48, 17.495], [7.523, 1.663, 24.978], [9.272, 9.762, 22.969], [10.448, 5.27, 11.744], [5.641, 9.992, 20.855], [9.275, 4.511, 22.968], [0.524, 1.66, 24.983], [7.495, 3.237, 21.357], [2.059, 3.572, 15.435], [2.45, 3.812, 18.979], [9.274, 5.764, 24.551], [5.417, 0.493, 18.644], [0.525, 8.348, 23.451], [2.277, 4.51, 22.973], [4.69, 8.006, 14.536], [9.683, 6.44, 13.301], [2.519, 1.013, 19.296], [9.855, 8.23, 11.827], [0.007, 5.485, 17.093], [9.449, 2.648, 14.621], [1.581, 9.446, 14.655], [0.667, 2.087, 18.703], [6.834, 2.195, 16.67], [5.72, 2.497, 14.246], [9.954, 0.351, 15.377], [7.643, 7.405, 19.592], [7.929, 0.044, 17.793], [10.002, 5.718, 19.283], [2.708, 7.202, 15.57], [3.027, 4.793, 14.224], [5.708, 3.331, 18.99], [0.348, 0.63, 20.568], [2.207, 5.175, 16.716], [1.601, 0.332, 16.899], [1.139, 8.968, 12.653], [9.474, 8.853, 16.725], [0.453, 4.3, 14.193], [6.856, 6.462, 15.282], [9.128, 10.035, 20.87], [7.432, 5.566, 20.401], [3.604, 0.871, 17.572], [1.501, 1.742, 14.634], [5.411, 4.477, 16.238], [10.393, 4.715, 9.578]]}, "structure_after_r2SCAN": {"cell_angstrom": [10.5, 10.5, 30.0], "elements": "O O O O Si O O Si O Si O Si O O O O O Si Si O O Si Si Si O Si O O O Si O O O Si Si O O O Si O Si O O Si O Si O O Si O O O O O Si O O O O O O Si O Si Si O O O Si O O Si O O Hf O O O O O Hf O Hf Hf O O O Hf Hf O Hf Hf O O Hf Hf O O O O O O O O O Hf O O Hf Hf O O O O O O O Hf O O O Hf Hf Hf O Hf Hf O O O Hf O O O Hf O O O Hf O Hf O Hf O O In O O In La O La O O O In O O La O O O O O In La O La In O In O O La", "tags": "111010101100111010101010011111110101000001110000000000011001110011110001112212122212112122222111111122121221212212112121112111222212211221112122111111111111111111111111111111", "positions_angstrom": [[5.737, 8.438, 18.962], [8.091, 8.257, 9.57], [3.388, 5.4, 11.36], [5.884, 2.443, 5.288], [0.913, 1.734, 11.317], [0.564, 1.267, 5.203], [1.431, 0.282, 11.69], [8.22, 1.629, 8.088], [8.709, 5.876, 8.932], [4.257, 5.161, 10.066], [4.979, 0.571, 7.054], [3.121, 4.092, 7.471], [7.285, 1.543, 12.147], [0.272, 8.885, 9.534], [6.912, 9.065, 15.178], [8.508, 2.124, 5.049], [9.469, 6.553, 15.345], [9.2, 8.319, 5.665], [1.378, 7.916, 8.774], [8.0, 7.351, 5.059], [5.65, 1.107, 9.516], [5.835, 0.018, 8.307], [5.779, 1.427, 12.859], [1.862, 1.843, 8.565], [3.276, 1.653, 5.419], [4.352, 7.778, 8.862], [8.374, 2.144, 9.636], [3.233, 4.9, 8.828], [7.679, 6.544, 13.086], [1.172, 0.314, 15.122], [8.824, 10.356, 10.698], [1.04, 6.393, 8.999], [7.012, 6.582, 7.336], [9.366, 8.861, 10.391], [3.934, 6.487, 5.958], [2.888, 8.276, 9.401], [9.583, 1.3, 7.285], [5.411, 6.386, 5.264], [4.66, 1.943, 6.238], [0.157, 7.94, 5.016], [6.974, 6.236, 5.735], [4.711, 9.944, 15.955], [3.197, 1.905, 9.492], [6.435, 3.228, 15.37], [1.915, 0.639, 7.474], [9.534, 1.0, 5.681], [1.792, 3.168, 7.603], [2.84, 7.321, 5.099], [8.152, 7.243, 8.297], [7.395, 0.229, 7.9], [2.162, 9.77, 5.213], [4.149, 7.168, 7.4], [7.429, 4.682, 5.417], [3.195, 5.057, 6.183], [1.643, 8.293, 5.596], [4.655, 1.817, 11.773], [5.022, 6.576, 9.74], [9.048, 9.944, 5.414], [7.467, 2.858, 7.33], [5.479, 10.406, 13.337], [5.11, 3.751, 10.105], [8.5, 1.355, 11.081], [4.41, 3.12, 7.327], [1.981, 0.748, 5.828], [4.639, 2.186, 10.195], [0.662, 1.845, 9.643], [5.386, 9.042, 8.742], [1.715, 3.055, 11.695], [7.337, 3.072, 5.722], [9.196, 7.953, 7.268], [1.437, 8.235, 7.193], [5.418, 9.349, 14.562], [4.19, 6.599, 17.309], [0.703, 8.432, 21.008], [2.37, 0.393, 24.254], [0.618, 6.791, 24.678], [0.241, 3.328, 16.437], [2.374, 9.639, 22.67], [4.573, 5.405, 19.57], [5.871, 9.647, 22.666], [9.37, 0.394, 24.252], [5.871, 7.12, 22.867], [4.119, 4.483, 17.596], [5.87, 0.396, 24.251], [1.41, 6.984, 13.177], [3.551, 2.714, 16.464], [5.87, 1.87, 22.861], [1.825, 4.961, 12.477], [7.622, 8.233, 23.15], [7.621, 4.351, 24.623], [5.87, 5.646, 24.255], [0.622, 2.979, 23.152], [4.122, 4.35, 24.627], [0.63, 3.533, 20.802], [0.746, 7.454, 19.229], [7.228, 1.753, 18.433], [0.867, 7.41, 17.144], [4.129, 3.326, 21.096], [9.818, 1.975, 11.853], [7.487, 7.615, 17.219], [0.621, 4.349, 24.624], [9.371, 7.115, 22.858], [7.437, 0.534, 20.141], [7.624, 6.793, 24.677], [7.568, 8.49, 21.01], [7.622, 2.983, 23.15], [2.371, 7.112, 22.864], [8.956, 2.85, 18.873], [4.12, 8.231, 23.154], [9.187, 4.204, 20.335], [7.621, 9.601, 24.625], [0.619, 9.598, 24.621], [9.503, 8.531, 18.912], [2.371, 1.862, 22.863], [7.689, 4.022, 14.7], [4.216, 8.284, 21.023], [4.119, 6.792, 24.682], [5.903, 4.161, 20.517], [9.372, 1.865, 22.863], [4.15, 0.367, 20.966], [2.226, 6.263, 19.955], [3.965, 7.337, 19.251], [4.12, 2.982, 23.152], [2.498, 4.385, 20.54], [2.451, 8.676, 18.958], [2.33, 10.072, 20.53], [2.37, 5.642, 24.256], [5.87, 4.398, 22.668], [4.12, 1.542, 24.678], [4.122, 9.6, 24.627], [6.398, 9.409, 17.213], [7.62, 1.544, 24.676], [9.368, 9.642, 22.667], [10.476, 5.265, 11.59], [5.74, 9.896, 20.577], [9.372, 4.392, 22.666], [0.621, 1.54, 24.682], [7.582, 3.136, 21.052], [2.113, 3.524, 15.24], [2.584, 3.66, 18.737], [9.37, 5.645, 24.25], [5.518, 0.435, 18.338], [0.622, 8.228, 23.149], [2.373, 4.391, 22.671], [4.747, 7.918, 14.273], [9.662, 6.385, 13.137], [2.638, 0.884, 19.039], [9.795, 8.274, 11.85], [0.044, 5.412, 16.808], [9.493, 2.585, 14.479], [1.7, 9.413, 14.454], [0.787, 2.015, 18.509], [7.068, 2.175, 16.413], [5.709, 2.401, 14.139], [10.03, 0.273, 15.094], [7.745, 7.314, 19.28], [8.012, -0.039, 17.509], [10.053, 5.652, 18.985], [2.766, 7.112, 15.34], [3.063, 4.824, 14.083], [5.804, 3.243, 18.702], [0.471, 0.512, 20.33], [2.25, 5.089, 16.555], [1.65, 0.334, 16.666], [1.192, 8.938, 12.479], [9.522, 8.782, 16.412], [0.509, 4.298, 14.036], [6.822, 6.404, 14.985], [9.234, 9.927, 20.576], [7.518, 5.476, 20.11], [3.688, 0.818, 17.304], [1.555, 1.71, 14.394], [5.528, 4.409, 16.037], [10.328, 4.62, 9.48]]}, "run_times": ["melt and quench of 2 cells with the learned potential PET-MAD, 64 runs (174 atoms): 2,218 to 4,965 s each on 4 vCPUs (AMD EPYC, Intel Xeon).", "r²SCAN relaxation, 128 runs (174 atoms): 149 to 1,180 s each on 16 vCPUs (AMD EPYC, Intel Xeon).", "HSE06 single point, 4 runs (174 atoms): 470 to 795 s each on 16 vCPUs (AMD EPYC, Intel Xeon)."]}